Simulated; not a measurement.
{"formula": "BaMg2O3", "space_group": "Immm", "property": "electric field gradients and quadrupole couplings", "method": {"name": "r²SCAN", "program": "dft", "known_error": "In our tests on 74 crystals, 83 quadrupole couplings of various elements lay typically 10% from the measured ones, and within 25% four times in five, though small ones can be far off."}, "notes": ["The gradients are for atoms at rest. Vzz is the tensor's principal value of largest size. A coupling is the size of eQVzz/h, for the isotope's tabulated quadrupole moment Q (Stone, IAEA, INDC(NDS)-0833, 2021). A site's number counts its element's sites in the structure's order.", "The remaining notes are on the crystal's structure and ground state.", "The gap in r²SCAN is typically 20 to 30% too narrow, by our tests."], "caution": "Some of these results are doubtful; see the notes after them.", "values": {"sites": {"Ba": {"Vzz_1e21_V_per_m2": 13.2, "asymmetry": 0.14, "isotope": "137Ba", "quadrupole_coupling_size_MHz": 75.0, "highest_NQR_line_MHz": 37.6}, "Mg": {"Vzz_1e21_V_per_m2": -0.24, "asymmetry": 0.43, "Vzz_axis": "along b (towards a neighbouring O)", "isotope": "25Mg", "quadrupole_coupling_size_MHz": 1.16, "highest_NQR_line_MHz": 0.338}, "O1": {"Vzz_1e21_V_per_m2": 2.04, "asymmetry": 0.89, "isotope": "17O", "quadrupole_coupling_size_MHz": 1.26, "highest_NQR_line_MHz": 0.34}, "O2": {"Vzz_1e21_V_per_m2": 1.22, "asymmetry": 0.88, "isotope": "17O", "quadrupole_coupling_size_MHz": 0.755, "highest_NQR_line_MHz": 0.204}}}, "structure": {"cell": {"a": 3.593, "b": 4.175, "c": 10.58}, "sites": [["Ba", "2a", 0, 0, 0], ["Mg", "4i", 0, 0, 0.3088], ["O", "2c", 0.5, 0.5, 0], ["O", "4j", 0.5, 0, 0.2163]], "relaxed_in": "r²SCAN", "starting_structure": "a calculated one from the Open Quantum Materials Database"}, "ground_state": {"method": "r²SCAN", "program": "dft", "energy_above_hull_meV_per_atom": 46, "magnetic_order": "none"}, "notes_on_the_results": {"notes": ["Where the asymmetry is near 1, Vzz's sign and axis say little."]}, "run_times": {"this_property": ["r²SCAN single point with electric field gradients (6 atoms, 480 k-points): 8 s on 4 vCPUs (AMD EPYC)."]}}